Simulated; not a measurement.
{"formula": "CuAuAl2Te4", "space_group": "I-4", "property": "phonon spectrum", "method": {"name": "harmonic phonons by finite displacements in r²SCAN+rVV10", "program": "The DFT code for the forces and phonopy 4.13 for the interpolation, with our own scripts for the force constants and sums", "known_error": "In our tests of r²SCAN on insulators without moments, the highest optical frequency at Γ, without any longitudinal shift, was typically 1.3% from the measured one (91 crystals) and the entropy at 298 K 1.2% (62), with nine in ten within about 6 and 4%, but one soft polar mode was 30% too low."}, "notes": ["The force constants are from frozen waves at 4 distinct wavevectors, on a superlattice that is at least 12 Å across.", "The LO–TO splitting is from Born charges and ε∞ found by perturbation theory with r²SCAN.", "The optical frequencies at Γ are without the shift of the longitudinal modes.", "The sums over the modes are given whether or not the crystal survives to each temperature, and leave out anharmonicity and thermal expansion.", "An instability between the calculated wavevectors could be missed, as could a weak one to a uniform strain.", "The Debye temperature is that of a Debye spectrum with the same mean frequency, and can lie far from the usual one, which rests on the sound waves.", "The dispersion's lines are in the reciprocal axes of the conventional cell, and run from Γ up to the wave that doubles the primitive cell. A point with * is interpolated, which is least sure for the lowest branches, and can make a real mode imaginary. At ζ = 0 the longitudinal modes have their shift for that direction.", "Wavevectors q are in the reciprocal axes of the conventional cell.", "The values leave out spin–orbit coupling.", "The remaining notes are on the crystal's structure and ground state.", "r²SCAN+rVV10 puts Cu's and Ag's filled d levels too high, so such a compound's gap is typically 0.6 to 1.1 eV too narrow, and can close.", "With spin–orbit coupling a gap in r²SCAN+rVV10 is usually too narrow, so it needn't be nearer the real one than the gap without."], "values": {"has_imaginary_modes": false, "highest_frequency_cm-1": 333, "optical_frequencies_at_gamma_cm-1": [34, 34, 48, 77, 79, 79, 120, 120, 136, 136, 141, 150, 162, 162, 163, 286, 293, 293, 313, 313, 325], "highest_longitudinal_frequency_at_gamma_cm-1": 329, "frequencies_at_zone_boundary_cm-1": {"q = (0, 0, 1)": [26, 26, 35, 50, 50, 63, 65, 65, 98, 103, 119, 119, 135, 146, 152, 162, 162, 164, 287, 287, 304, 327, 331, 331], "q = (1/2, 1/2, 0)": [26, 30, 30, 44, 49, 51, 69, 73, 109, 109, 113, 131, 132, 149, 149, 161, 163, 164, 287, 300, 307, 311, 319, 333], "q = (1/2, 0, 1/2)": [31, 33, 34, 55, 61, 67, 75, 79, 97, 104, 121, 125, 135, 139, 143, 158, 166, 167, 283, 291, 306, 310, 316, 331]}, "dispersion_cm-1": {"(ζ, 0, 0)": {"ζ = 0": [0, 0, 0, 34, 35, 48, 77, 79, 79, 120, 121, 136, 136, 141, 150, 162, 163, 163, 286, 293, 296, 313, 325, 329], "ζ = 1/4*": [23, 25, 33, 43, 51, 52, 71, 80, 82, 116, 122, 131, 138, 140, 146, 159, 164, 166, 283, 293, 300, 313, 319, 330], "ζ = 1/2*": [31, 33, 34, 54, 64, 66, 72, 79, 93, 112, 119, 123, 136, 139, 143, 158, 166, 167, 283, 291, 307, 310, 316, 331], "ζ = 3/4*": [30, 30, 34, 54, 58, 63, 68, 72, 102, 106, 118, 121, 136, 138, 148, 160, 165, 166, 288, 291, 299, 319, 326, 332], "ζ = 1": [26, 26, 35, 50, 50, 63, 65, 65, 98, 103, 119, 119, 135, 146, 152, 162, 162, 164, 287, 287, 304, 327, 331, 331]}, "(ζ, ζ, 0)": {"ζ = 0": [0, 0, 0, 34, 35, 48, 77, 79, 79, 120, 121, 136, 136, 141, 150, 162, 163, 163, 286, 293, 296, 313, 325, 329], "ζ = 1/8*": [16, 19, 29, 36, 44, 50, 73, 80, 81, 117, 121, 135, 137, 140, 148, 161, 162, 166, 285, 294, 298, 314, 322, 328], "ζ = 1/4*": [26, 31, 33, 39, 57, 65, 71, 77, 80, 113, 118, 134, 138, 140, 147, 160, 162, 167, 284, 295, 302, 315, 319, 326], "ζ = 3/8*": [27, 31, 32, 44, 55, 58, 67, 75, 98, 111, 114, 133, 134, 145, 149, 161, 163, 165, 286, 297, 307, 312, 319, 330], "ζ = 1/2": [26, 30, 30, 44, 49, 51, 69, 73, 109, 109, 113, 131, 132, 149, 149, 161, 163, 164, 287, 300, 307, 311, 319, 333]}, "(0, 0, ζ)": {"ζ = 0": [0, 0, 0, 34, 34, 48, 77, 79, 79, 120, 120, 136, 137, 141, 150, 162, 162, 165, 293, 293, 304, 313, 313, 329], "ζ = 1/4*": [12, 12, 24, 35, 35, 49, 75, 77, 77, 120, 120, 133, 137, 142, 149, 162, 162, 165, 292, 292, 304, 316, 316, 329], "ζ = 1/2*": [22, 22, 36, 40, 40, 60, 71, 73, 73, 120, 120, 126, 140, 141, 150, 162, 162, 165, 289, 289, 304, 323, 323, 328], "ζ = 3/4*": [26, 26, 35, 46, 46, 65, 68, 68, 82, 116, 119, 119, 136, 145, 152, 162, 162, 164, 288, 288, 304, 327, 329, 329], "ζ = 1": [26, 26, 35, 50, 50, 63, 65, 65, 98, 103, 119, 119, 135, 146, 152, 162, 162, 164, 287, 287, 304, 327, 331, 331]}}, "density_of_states": {"bin_width_cm-1": 20, "percent_of_modes": [0, 13, 9, 12, 2, 9, 12, 8, 11, 0, 0, 0, 0, 0, 9, 9, 7]}, "mean_frequency_cm-1": 150, "mean_frequency_by_element_cm-1": {"Cu": 122, "Au": 56, "Al": 279, "Te": 117}, "debye_temperature_of_the_mean_frequency_K": 289, "widest_gap_cm-1": 115, "branch_groups": [{"branches": 18, "range_cm-1": [0, 167], "kinetic_energy_percent": {"Te": 62, "Au": 17, "Cu": 17}}, {"branches": 6, "range_cm-1": [282, 333], "kinetic_energy_percent": {"Al": 87, "Te": 13}}], "zero_point_energy_meV_per_atom": 28.0, "vibrational_free_energy_meV_per_atom": {"50 K": 26, "100 K": 20, "200 K": -6, "298 K": -42, "600 K": -197, "1000 K": -462}, "vibrational_entropy_J_per_K_mol_atoms": {"50 K": 7.8, "100 K": 17.3, "200 K": 31.0, "298 K": 40.2, "600 K": 57.0, "1000 K": 69.7}, "isochoric_heat_capacity_J_per_K_mol_atoms": {"50 K": 10.4, "100 K": 17.0, "200 K": 22.0, "298 K": 23.5, "600 K": 24.6, "1000 K": 24.8}, "isochoric_specific_heat_at_298_K_J_per_g_K": 0.228, "mean_on_site_force_constant_N_per_m": {"Cu": 65, "Au": 55, "Al": 134, "Te": 133}, "rms_displacement_along_one_axis_at_298_K_Å": {"Cu": 0.137, "Au": 0.169, "Al": 0.111, "Te": 0.11}, "rms_displacement_along_one_axis_at_0_K_Å": {"Cu": 0.053, "Au": 0.047, "Al": 0.055, "Te": 0.04}, "rms_displacement_by_axis_at_298_K_Å": {"Cu": {"c": 0.137, "perpendicular to c": 0.137}, "Au": {"c": 0.163, "perpendicular to c": 0.172}, "Al": {"c": 0.109, "perpendicular to c": 0.112}, "Te": {"c": 0.112, "perpendicular to c": 0.109}}}, "structure": {"cell": {"a": 6.12, "c": 12.072}, "sites": [["Cu", "2a", 0, 0, 0], ["Au", "2c", 0, 0.5, 0.25], ["Al", "2b", 0, 0, 0.5], ["Al", "2d", 0, 0.5, 0.75], ["Te", "8g", 0.2388, 0.2521, 0.88]], "relaxed_in": "r²SCAN+rVV10", "starting_structure": "a calculated one from the Open Quantum Materials Database"}, "ground_state": {"method": "r²SCAN+rVV10", "program": "dft", "energy_above_hull_meV_per_atom": 24, "magnetic_order": "none"}, "notes_on_the_results": {"notes": ["The zone's boundary is listed only where a wave doubles the cell. The softest mode there has 69% of its kinetic energy on Au and 26% on Te, and moves the atoms mostly perpendicular to c. Au moves furthest."]}, "run_times": {"this_property": ["r²SCAN+rVV10 single point (8 atoms, 128 k-points): 18 s on 4 vCPUs (AMD EPYC).", "r²SCAN+rVV10 single point, 58 runs: from 10 s to 32 s (both of those: 8 atoms, 128 k-points) on 16 vCPUs, summing to 16 min.", "r²SCAN DFPT permittivity and Born charges with their ground state (8 atoms, 5×5×5 k-mesh, 7×7×7 k-mesh for the density and further k-points of its own for the field's response): 60 s on 16 vCPUs (AMD EPYC).", "phonopy, phonon spectrum and thermal properties from given force constants (8 atoms): 3 s on 4 vCPUs (AMD EPYC).", "phonopy, phonon density of states from given force constants (8 atoms): 2 s on 4 vCPUs (AMD EPYC).", "phonopy, phonon dispersion from given force constants (8 atoms): 2 s on 4 vCPUs (AMD EPYC).", "Together these used 4.6 vCPU-hours."]}}